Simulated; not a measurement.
{"formula": "Cu2ZnIn2S5", "space_group": "Cm", "property": "elastic stiffness", "method": {"name": "r²SCAN, from the stresses under strains of about 1% with the atoms relaxed, at 0 K", "program": "dft", "known_error": "In our tests of r²SCAN on semiconductors and insulators without moments, the bulk modulus was typically 6% from the measured one (167 crystals), and the shear modulus 4%, mostly too high (57)."}, "notes": ["The constants are the independent ones, in Voigt's notation, with x along a and y in the plane of a and b.", "The first three moduli are a polycrystal's, as Hill's means of Reuss's and Voigt's bounds, and they give the sound speeds and the Debye temperature. The hydrostatic bulk modulus is a single crystal's, in the limit of zero pressure. The minimum conductivity is Cahill's estimate of what vibrations alone would carry in the same solid fully disordered, at high temperature, and isn't the crystal's.", "An elastically stable crystal can still have unstable vibrations.", "The remaining notes are on the crystal's structure and ground state.", "r²SCAN puts Cu's and Ag's filled d levels too high, so such a compound's gap is typically 0.6 to 1.1 eV too narrow, and can close."], "values": {"bulk_modulus_GPa": 74.0, "shear_modulus_GPa": 28.5, "young_modulus_GPa": 75.7, "poisson_ratio": 0.33, "elastically_stable": true, "elastic_constants_GPa": {"C11": 123, "C12": 39.7, "C13": 58.2, "C22": 124, "C23": 60.2, "C33": 102, "C44": 37.6, "C55": 36.0, "C66": 17.9, "C15": -3.2, "C25": -6.5, "C35": 11.3, "C46": -5.8}, "density_g_per_cm3": 4.63, "hydrostatic_bulk_modulus_GPa": 74.0, "bulk_modulus_bounds_GPa": [74.0, 74.0], "shear_modulus_bounds_GPa": [25.8, 31.1], "universal_anisotropy_index": 1.0, "bulk_over_shear_modulus": 2.6, "young_moduli_along_x_y_z_GPa": [87.6, 83.7, 53.3], "linear_compressibilities_along_x_y_z_per_TPa": [4.48, 4.32, 4.71], "longitudinal_sound_speed_km_per_s": 4.92, "transverse_sound_speed_km_per_s": 2.48, "mean_sound_speed_km_per_s": 2.78, "debye_temperature_K": 301, "minimum_lattice_thermal_conductivity_W_per_m_K": 0.72}, "structure": {"cell": {"a": 20.263, "b": 3.91, "c": 5.477, "beta": 105.68}, "sites": [["Cu", "2a", 0, 0, 0], ["Cu", "2a", 0.1998, 0, 0.2017], ["Zn", "2a", 0.4062, 0, 0.4154], ["In", "2a", 0.5965, 0, 0.6031], ["In", "2a", 0.8025, 0, 0.8183], ["S", "2a", 0.1005, 0, 0.3269], ["S", "2a", 0.3004, 0, 0.5311], ["S", "2a", 0.4963, 0, 0.7749], ["S", "2a", 0.7001, 0, 0.98], ["S", "2a", 0.9073, 0, 0.1755]], "relaxed_in": "r²SCAN", "starting_structure": "a calculated one from the Materials Project"}, "ground_state": {"method": "r²SCAN", "program": "dft", "energy_above_hull_meV_per_atom": 12, "magnetic_order": "none"}, "run_times": {"this_property": ["r²SCAN relaxation in a fixed cell for the elastic constants, 8 runs (10 atoms, 2,475 k-points): from 5.9 min (5 steps) to 14 min (6 steps) on 16 vCPUs (AMD EPYC), summing to 76 min."]}}